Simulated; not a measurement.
{"material": "amorphous Mg₀.₆Hf₀.₄O₁.₄ on InGaAs₂", "family": "amorphous insulators on silicon, germanium and other cubic channels", "design": {"channel": "InGaAs2", "host": "Mg", "guest": "Hf", "share": 0.4, "nitrogen": 0}, "what": "one periodic stack of amorphous Mg₀.₆Hf₀.₄O₁.₄ and InGaAs₂(001), with two interfaces", "formula": "Ga24Hf26In24Mg39As40O103", "method": "A stack is periodic, with two abrupt interfaces on InGaAs₂(001), and has no native oxide, interlayer, hydrogen or fixed charge. Both of the channel's faces end in Ga and In. The insulator has just enough extra anions to take the electrons of the faces' cut bonds. The channel is an unstrained, ordered cell of eight atoms, and not a random alloy. The insulator was melted and quenched between the faces by the learned potential PET-MAD, with every mass set to 25 u, under restraints that keep the channel whole, its back bonds free of anions, the anions apart and the film unpolarised. Then r²SCAN relaxed it for up to about eight steps at one k-point, with the channel's inner planes held, and lined up the two sides by the potentials at their atoms. The insulator's edges are medians over 6 cells of the glass alone, which PET-MAD quenched and r²SCAN relaxed. They are from PBE0 with 1/ε∞ of exact exchange, in one snapshot of PET-MAD's zero-point and 300 K vibrations. The channel's edges are HSE06's at r²SCAN's lattice, with the valence edge raised as spin–orbit coupling raises r²SCAN's. The code is our DFT code, but for the channel's lattice and spin–orbit shift and the glass's ε∞, which are VASP's.", "check_against_measurements": {"summary": "This method failed its check, against internal photoemission from one group on 12 channels and photoemission from seven groups on silicon. Between channels, a change in the insulator's conduction edge over the channel's valence edge was 0.68 eV off (root mean square), where 0.5 was allowed and predicting no change gives 0.70. A change of insulator was 0.69 eV off for electrons, against 0.64, and 0.87 for holes, against 0.92. Without silica, both were about twice as far off as predicting no change. Against internal photoemission, the conduction edges of insulators other than silica lay 0.5 eV too low on silicon, on average, and 0.5 eV too high on germanium. Barriers for holes were 0.7 eV too high on average, and Al₂O₃'s and HfO₂'s on silicon 0.9 to 2.3 eV too high. Nine of the alloy channels weren't compared, SiGe among them. The channel's gap, which the barrier for electrons subtracts, is unchecked, as are the density, the permittivity and the bonds.", "properties": {}}, "caveats": ["The potential feels no long-range field, and it sets where the ions near the interface end up, and so the interface's dipole. Melting eight pairs again in r²SCAN moved their mean barriers by up to 0.7 eV, and the standard errors leave that out.", "A stack has a gap if r²SCAN gives it over 0.3 eV at its one k-point. The others are averaged in, and the mean is unsound if they are the majority.", "By our own rule, a cell is partly crystallised if its cations' strongest Bragg peak is over half a perfect crystal's. Glassy ones have 0.15 to 0.4 of it, and some lie between.", "The hybrid's gaps of these glasses can miss those of real films by about 2 eV either way. Silica's is 9.9 eV against a measured 8.9 (Afanas'ev and Stesmans, 2000)."], "this_stack": {"electron_barrier_ev": 2.689, "hole_barrier_ev": 3.0, "r2scan_gap_at_one_k_point_ev": 1.534}, "mean_of_all_stacks": {"electron_barrier_ev": 2.849, "hole_barrier_ev": 2.843, "percent_with_a_gap": 100.0}, "partly_crystallised": false, "strongest_bragg_peak_of_the_cations": 0.182, "mean_atom_of_the_channel_faces": {"bonds_to_insulator_anions": 2.062, "bonds_to_insulator_cations": 0.25, "bonds_along_the_face": 0.0, "share_with_under_four_bonds": 0.062}, "largest_force_left_ev_angstrom": 0.381, "quench_ps": 13.8, "structure_from_learned_potential": {"lattice_angstrom": [[11.782, 0.0, 0.0], [0.0, 11.782, 0.0], [0.0, 0.0, 32.105]], "sites_fractional": [["Ga", 0.995, 0.005, 0.4461], ["In", 0.2185, 0.2038, 0.4491], ["Ga", 0.0057, 0.4861, 0.4678], ["In", 0.2938, 0.8042, 0.4619], ["Ga", 0.5073, 0.0179, 0.4561], ["In", 0.7169, 0.2334, 0.4622], ["Ga", 0.5022, 0.5356, 0.4678], ["In", 0.7874, 0.7941, 0.4637], ["As", 0.1107, 0.3713, 0.4137], ["As", 0.3905, 0.1274, 0.4072], ["As", 0.1232, 0.8716, 0.4123], ["As", 0.3915, 0.6446, 0.4158], ["As", 0.6042, 0.3861, 0.4195], ["As", 0.8718, 0.14, 0.4112], ["As", 0.6219, 0.8769, 0.4162], ["As", 0.892, 0.6259, 0.423], ["Ga", 0.9981, 0.2536, 0.3658], ["In", 0.2503, 0.9981, 0.3647], ["Ga", 0.0035, 0.744, 0.369], ["In", 0.2535, 0.5045, 0.3703], ["Ga", 0.5044, 0.2604, 0.3665], ["In", 0.7488, 0.0014, 0.3665], ["Ga", 0.506, 0.7542, 0.367], ["In", 0.7516, 0.5019, 0.3718], ["As", 0.1151, 0.125, 0.3211], ["As", 0.385, 0.375, 0.3211], ["As", 0.1151, 0.625, 0.3211], ["As", 0.385, 0.875, 0.3211], ["As", 0.6151, 0.125, 0.3211], ["As", 0.885, 0.375, 0.3211], ["As", 0.6151, 0.625, 0.3211], ["As", 0.885, 0.875, 0.3211], ["Ga", 0.0, 0.0, 0.2752], ["In", 0.25, 0.25, 0.2752], ["Ga", 0.0, 0.5, 0.2752], ["In", 0.25, 0.75, 0.2752], ["Ga", 0.5, 0.0, 0.2752], ["In", 0.75, 0.25, 0.2752], ["Ga", 0.5, 0.5, 0.2752], ["In", 0.75, 0.75, 0.2752], ["As", 0.1151, 0.375, 0.2294], ["As", 0.385, 0.125, 0.2294], ["As", 0.1151, 0.875, 0.2294], ["As", 0.385, 0.625, 0.2294], ["As", 0.6151, 0.375, 0.2294], ["As", 0.885, 0.125, 0.2294], ["As", 0.6151, 0.875, 0.2294], ["As", 0.885, 0.625, 0.2294], ["Ga", 0.0, 0.25, 0.1835], ["In", 0.25, 0.0, 0.1835], ["Ga", 0.0, 0.75, 0.1835], ["In", 0.25, 0.5, 0.1835], ["Ga", 0.5, 0.25, 0.1835], ["In", 0.75, 0.0, 0.1835], ["Ga", 0.5, 0.75, 0.1835], ["In", 0.75, 0.5, 0.1835], ["As", 0.1151, 0.125, 0.1376], ["As", 0.385, 0.375, 0.1376], ["As", 0.1151, 0.625, 0.1376], ["As", 0.385, 0.875, 0.1376], ["As", 0.6151, 0.125, 0.1376], ["As", 0.885, 0.375, 0.1376], ["As", 0.6151, 0.625, 0.1376], ["As", 0.885, 0.875, 0.1376], ["Ga", 0.0031, 0.9974, 0.0932], ["In", 0.2506, 0.2511, 0.0933], ["Ga", 0.0048, 0.4982, 0.0927], ["In", 0.2611, 0.7405, 0.0876], ["Ga", 0.5011, 0.9955, 0.0933], ["In", 0.7486, 0.2483, 0.0925], ["Ga", 0.4971, 0.5074, 0.0904], ["In", 0.7559, 0.7425, 0.0916], ["As", 0.129, 0.387, 0.0474], ["As", 0.3824, 0.117, 0.05], ["As", 0.1203, 0.879, 0.0436], ["As", 0.4061, 0.6315, 0.037], ["As", 0.6114, 0.3732, 0.0466], ["As", 0.8918, 0.128, 0.0494], ["As", 0.6263, 0.877, 0.0473], ["As", 0.8897, 0.6148, 0.045], ["Ga", 0.0023, 0.2659, 0.0077], ["In", 0.2117, 0.0517, 0.003], ["Ga", 0.9953, 0.7566, 0.0027], ["In", 0.2863, 0.4769, 0.9973], ["Ga", 0.4835, 0.2517, 0.0061], ["In", 0.7834, 0.9808, 0.0057], ["Ga", 0.5639, 0.7681, 0.9866], ["In", 0.7557, 0.4808, 0.0001], ["O", 0.0299, 0.7117, 0.9469], ["O", 0.7171, 0.2858, 0.5252], ["O", 0.3546, 0.3152, 0.9796], ["O", 0.3289, 0.9164, 0.7058], ["O", 0.4478, 0.3558, 0.8998], ["Mg", 0.6134, 0.3146, 0.9035], ["Hf", 0.0181, 0.4008, 0.7493], ["O", 0.7063, 0.7409, 0.8945], ["O", 0.1207, 0.6224, 0.5753], ["Mg", 0.2074, 0.2655, 0.6072], ["Mg", 0.3658, 0.3387, 0.5278], ["Hf", 0.6088, 0.1742, 0.5562], ["O", 0.8616, 0.4327, 0.7775], ["O", 0.858, 0.4007, 0.8554], ["O", 0.8049, 0.6259, 0.8247], ["O", 0.5777, 0.803, 0.8188], ["O", 0.8268, 0.7155, 0.72], ["Hf", 0.3086, 0.4229, 0.686], ["Mg", 0.1075, 0.1507, 0.9171], ["O", 0.0917, 0.0425, 0.6518], ["Hf", 0.144, 0.6383, 0.9046], ["Hf", 0.4299, 0.5026, 0.8676], ["O", 0.3417, 0.6101, 0.5935], ["Hf", 0.6639, 0.5796, 0.911], ["O", 0.4951, 0.0368, 0.5557], ["O", 0.6293, 0.9596, 0.8665], ["O", 0.6947, 0.0375, 0.5865], ["O", 0.5717, 0.1158, 0.8107], ["Hf", 0.8229, 0.4038, 0.5556], ["Mg", 0.9961, 0.6725, 0.7067], ["O", 0.0332, 0.6804, 0.6465], ["Mg", 0.8476, 0.1568, 0.715], ["O", 0.2369, 0.5575, 0.9448], ["Hf", 0.9486, 0.659, 0.5892], ["O", 0.3049, 0.115, 0.5983], ["Mg", 0.2879, 0.9473, 0.8996], ["Mg", 0.0642, 0.9452, 0.7013], ["O", 0.1865, 0.482, 0.6494], ["O", 0.6124, 0.4643, 0.8629], ["O", 0.7917, 0.1454, 0.7757], ["O", 0.31, 0.265, 0.6653], ["Hf", 0.6841, 0.6542, 0.5518], ["O", 0.7503, 0.0396, 0.9476], ["O", 0.4919, 0.2956, 0.5592], ["Mg", 0.6145, 0.9172, 0.5536], ["O", 0.9086, 0.3696, 0.9797], ["O", 0.2534, 0.8152, 0.6124], ["O", 0.7825, 0.6876, 0.6144], ["O", 0.5057, 0.0323, 0.6599], ["O", 0.0877, 0.2176, 0.5656], ["O", 0.2283, 0.6716, 0.7853], ["O", 0.8414, 0.5909, 0.5414], ["O", 0.1335, 0.5004, 0.5002], ["O", 0.387, 0.9487, 0.4868], ["Mg", 0.2029, 0.1335, 0.8373], ["O", 0.4677, 0.739, 0.7344], ["O", 0.3799, 0.3824, 0.8143], ["O", 0.9145, 0.4863, 0.6074], ["Mg", 0.8412, 0.1259, 0.9084], ["O", 0.985, 0.2508, 0.727], ["O", 0.3003, 0.6537, 0.6849], ["O", 0.0416, 0.487, 0.893], ["Hf", 0.2589, 0.561, 0.539], ["Mg", 0.7692, 0.5273, 0.6364], ["O", 0.8664, 0.8352, 0.9807], ["O", 0.2429, 0.3934, 0.5638], ["O", 0.1909, 0.4148, 0.7363], ["Hf", 0.963, 0.1573, 0.6115], ["O", 0.3046, 0.1976, 0.5069], ["O", 0.5458, 0.878, 0.945], ["O", 0.4276, 0.5939, 0.8131], ["O", 0.5161, 0.7553, 0.6579], ["O", 0.2093, 0.7887, 0.8863], ["O", 0.9551, 0.4964, 0.7016], ["Hf", 0.9878, 0.0493, 0.7834], ["O", 0.4782, 0.4466, 0.6632], ["Mg", 0.0732, 0.0804, 0.5337], ["Hf", 0.7343, 0.0588, 0.8263], ["O", 0.9888, 0.8007, 0.5612], ["O", 0.643, 0.543, 0.7706], ["Mg", 0.0727, 0.7494, 0.7867], ["Hf", 0.4821, 0.9571, 0.8152], ["O", 0.9184, 0.9936, 0.7279], ["O", 0.3856, 0.5043, 0.7378], ["O", 0.3899, 0.4889, 0.5042], ["O", 0.6057, 0.1074, 0.4897], ["O", 0.0868, 0.1619, 0.9777], ["O", 0.257, 0.5343, 0.8604], ["Mg", 0.7517, 0.7908, 0.8348], ["Mg", 0.5434, 0.6806, 0.7833], ["O", 0.2227, 0.2504, 0.8871], ["O", 0.8867, 0.09, 0.8498], ["O", 0.5758, 0.7734, 0.5803], ["Mg", 0.62, 0.148, 0.7524], ["Hf", 0.2028, 0.6528, 0.6322], ["O", 0.5893, 0.2213, 0.6218], ["O", 0.0453, 0.6828, 0.8485], ["Mg", 0.7312, 0.4704, 0.8204], ["Hf", 0.9572, 0.5514, 0.8284], ["O", 0.7167, 0.4191, 0.9364], ["Mg", 0.1103, 0.175, 0.6929], ["Mg", 0.2803, 0.0103, 0.7569], ["Mg", 0.6072, 0.3457, 0.698], ["O", 0.9058, 0.8564, 0.8807], ["O", 0.7153, 0.4803, 0.6906], ["O", 0.8484, 0.107, 0.6547], ["Hf", 0.3351, 0.0566, 0.5382], ["O", 0.9447, 0.0418, 0.5671], ["Hf", 0.8633, 0.7581, 0.924], ["Mg", 0.4682, 0.6172, 0.6903], ["Mg", 0.0641, 0.8823, 0.8645], ["O", 0.4988, 0.6324, 0.8995], ["O", 0.1131, 0.7922, 0.7244], ["O", 0.5379, 0.2974, 0.7536], ["O", 0.0619, 0.1884, 0.8111], ["Hf", 0.7956, 0.5566, 0.7379], ["O", 0.097, 0.0958, 0.4749], ["O", 0.4461, 0.1016, 0.8889], ["O", 0.7835, 0.917, 0.7957], ["Mg", 0.4236, 0.752, 0.6055], ["Mg", 0.0232, 0.4309, 0.6489], ["Hf", 0.5926, 0.047, 0.919], ["Mg", 0.4448, 0.227, 0.8021], ["O", 0.1929, 0.9683, 0.5503], ["Mg", 0.7936, 0.8821, 0.733], ["Mg", 0.5035, 0.447, 0.7743], ["O", 0.3353, 0.8699, 0.7867], ["Hf", 0.5035, 0.8988, 0.6988], ["O", 0.6079, 0.6054, 0.5009], ["O", 0.5346, 0.1908, 0.9556], ["O", 0.7386, 0.8166, 0.5279], ["O", 0.3403, 0.0979, 0.8036], ["O", 0.1465, 0.023, 0.8794], ["O", 0.8539, 0.2761, 0.5922], ["Mg", 0.1556, 0.8043, 0.5557], ["Mg", 0.9342, 0.2498, 0.842], ["O", 0.8454, 0.5841, 0.9186], ["Mg", 0.3145, 0.7588, 0.8345], ["O", 0.406, 0.8776, 0.8649], ["Mg", 0.669, 0.7881, 0.638], ["Mg", 0.0949, 0.3601, 0.5356], ["Mg", 0.4239, 0.1605, 0.6374], ["O", 0.6732, 0.4873, 0.5861], ["Mg", 0.5405, 0.3929, 0.6063], ["Hf", 0.6795, 0.0808, 0.6489], ["O", 0.9023, 0.924, 0.481], ["Hf", 0.9005, 0.4113, 0.9175], ["O", 0.2847, 0.068, 0.9455], ["O", 0.9402, 0.3916, 0.5096], ["O", 0.0678, 0.2725, 0.645], ["O", 0.6866, 0.9149, 0.6802], ["Mg", 0.5459, 0.8034, 0.8856], ["Hf", 0.3657, 0.2163, 0.923], ["Hf", 0.2899, 0.7662, 0.7341], ["O", 0.9902, 0.6096, 0.7688], ["O", 0.6834, 0.1913, 0.6989], ["O", 0.6905, 0.1735, 0.8863], ["O", 0.0991, 0.437, 0.8096], ["Hf", 0.2682, 0.5031, 0.7882], ["O", 0.6464, 0.6371, 0.9714], ["O", 0.9609, 0.247, 0.9057], ["Mg", 0.1628, 0.3942, 0.8667], ["O", 0.5408, 0.9781, 0.7516], ["Mg", 0.8814, 0.9109, 0.5417], ["Mg", 0.2086, 0.9804, 0.6161], ["O", 0.1304, 0.0609, 0.7409], ["O", 0.0517, 0.9081, 0.8045], ["O", 0.2593, 0.7259, 0.5171]]}, "structure_after_r2scan": {"lattice_angstrom": [[11.782, 0.0, 0.0], [0.0, 11.782, 0.0], [0.0, 0.0, 32.105]], "sites_fractional": [["Ga", 0.988, 0.9986, 0.4452], ["In", 0.2097, 0.1983, 0.4476], ["Ga", 0.9968, 0.4809, 0.4674], ["In", 0.286, 0.7976, 0.4608], ["Ga", 0.4986, 0.0135, 0.4542], ["In", 0.7117, 0.2268, 0.4601], ["Ga", 0.4958, 0.5286, 0.4663], ["In", 0.7813, 0.7883, 0.4624], ["As", 0.1051, 0.3684, 0.4131], ["As", 0.385, 0.128, 0.4062], ["As", 0.1177, 0.8668, 0.4114], ["As", 0.3877, 0.6417, 0.4148], ["As", 0.6002, 0.3816, 0.4183], ["As", 0.8687, 0.1372, 0.4105], ["As", 0.616, 0.8723, 0.4156], ["As", 0.8887, 0.6232, 0.4219], ["Ga", 0.9957, 0.2505, 0.3652], ["In", 0.2474, 0.9946, 0.3649], ["Ga", 0.9995, 0.7415, 0.3681], ["In", 0.2505, 0.5016, 0.3706], ["Ga", 0.5026, 0.2578, 0.3659], ["In", 0.7451, 0.9978, 0.3667], ["Ga", 0.5031, 0.7517, 0.3665], ["In", 0.7488, 0.4996, 0.3718], ["As", 0.1151, 0.125, 0.3211], ["As", 0.385, 0.375, 0.3211], ["As", 0.1151, 0.625, 0.3211], ["As", 0.385, 0.875, 0.3211], ["As", 0.6151, 0.125, 0.3211], ["As", 0.885, 0.375, 0.3211], ["As", 0.6151, 0.625, 0.3211], ["As", 0.885, 0.875, 0.3211], ["Ga", 0.0, 0.0, 0.2752], ["In", 0.25, 0.25, 0.2752], ["Ga", 0.0, 0.5, 0.2752], ["In", 0.25, 0.75, 0.2752], ["Ga", 0.5, 0.0, 0.2752], ["In", 0.75, 0.25, 0.2752], ["Ga", 0.5, 0.5, 0.2752], ["In", 0.75, 0.75, 0.2752], ["As", 0.1151, 0.375, 0.2294], ["As", 0.385, 0.125, 0.2294], ["As", 0.1151, 0.875, 0.2294], ["As", 0.385, 0.625, 0.2294], ["As", 0.6151, 0.375, 0.2294], ["As", 0.885, 0.125, 0.2294], ["As", 0.6151, 0.875, 0.2294], ["As", 0.885, 0.625, 0.2294], ["Ga", 0.0, 0.25, 0.1835], ["In", 0.25, 0.0, 0.1835], ["Ga", 0.0, 0.75, 0.1835], ["In", 0.25, 0.5, 0.1835], ["Ga", 0.5, 0.25, 0.1835], ["In", 0.75, 0.0, 0.1835], ["Ga", 0.5, 0.75, 0.1835], ["In", 0.75, 0.5, 0.1835], ["As", 0.1151, 0.125, 0.1376], ["As", 0.385, 0.375, 0.1376], ["As", 0.1151, 0.625, 0.1376], ["As", 0.385, 0.875, 0.1376], ["As", 0.6151, 0.125, 0.1376], ["As", 0.885, 0.375, 0.1376], ["As", 0.6151, 0.625, 0.1376], ["As", 0.885, 0.875, 0.1376], ["Ga", 0.0025, 0.9978, 0.0928], ["In", 0.2526, 0.2501, 0.0925], ["Ga", 0.0051, 0.4972, 0.0921], ["In", 0.2601, 0.7406, 0.0872], ["Ga", 0.5007, 0.9951, 0.092], ["In", 0.7466, 0.2509, 0.0909], ["Ga", 0.4973, 0.5056, 0.0894], ["In", 0.7553, 0.7428, 0.0909], ["As", 0.1277, 0.384, 0.0468], ["As", 0.3853, 0.1177, 0.0477], ["As", 0.1177, 0.8795, 0.0435], ["As", 0.4073, 0.6324, 0.0379], ["As", 0.6158, 0.3791, 0.043], ["As", 0.8877, 0.1239, 0.0487], ["As", 0.6244, 0.8728, 0.0445], ["As", 0.8865, 0.6114, 0.0447], ["Ga", 0.9977, 0.2626, 0.0081], ["In", 0.2097, 0.0527, 0.0026], ["Ga", 0.9898, 0.7539, 0.0038], ["In", 0.2861, 0.4791, 0.998], ["Ga", 0.4883, 0.2543, 0.0038], ["In", 0.7842, 0.9747, 0.0028], ["Ga", 0.5789, 0.767, 0.9804], ["In", 0.7487, 0.4994, 0.9926], ["O", 0.0406, 0.7144, 0.9502], ["O", 0.7119, 0.2761, 0.5227], ["O", 0.3581, 0.3189, 0.9785], ["O", 0.3189, 0.9118, 0.7037], ["O", 0.4495, 0.3548, 0.8972], ["Mg", 0.6182, 0.3102, 0.9004], ["Hf", 0.0176, 0.3649, 0.7565], ["O", 0.727, 0.7559, 0.8921], ["O", 0.1122, 0.6099, 0.5739], ["Mg", 0.1951, 0.2573, 0.6046], ["Mg", 0.3585, 0.3311, 0.5253], ["Hf", 0.6011, 0.1633, 0.5529], ["O", 0.8616, 0.4266, 0.7781], ["O", 0.8604, 0.4002, 0.8563], ["O", 0.7759, 0.6057, 0.8377], ["O", 0.569, 0.7944, 0.8156], ["O", 0.817, 0.6995, 0.7149], ["Hf", 0.2994, 0.3994, 0.6873], ["Mg", 0.1152, 0.1544, 0.9176], ["O", 0.0847, 0.0354, 0.6493], ["Hf", 0.1433, 0.6418, 0.9069], ["Hf", 0.4352, 0.5015, 0.865], ["O", 0.3345, 0.5991, 0.5922], ["Hf", 0.6874, 0.5797, 0.8979], ["O", 0.4866, 0.0261, 0.5511], ["O", 0.6217, 0.9563, 0.8626], ["O", 0.6863, 0.0257, 0.583], ["O", 0.5649, 0.1103, 0.8079], ["Hf", 0.8142, 0.3926, 0.5543], ["Mg", 0.9906, 0.6645, 0.7073], ["O", 0.0265, 0.6624, 0.6466], ["Mg", 0.8347, 0.1432, 0.7102], ["O", 0.2445, 0.564, 0.945], ["Hf", 0.942, 0.6466, 0.5888], ["O", 0.2961, 0.1092, 0.5956], ["Mg", 0.3024, 0.9761, 0.8942], ["Mg", 0.0577, 0.9416, 0.6995], ["O", 0.1859, 0.4679, 0.65], ["O", 0.6101, 0.448, 0.8571], ["O", 0.7775, 0.1328, 0.7697], ["O", 0.2897, 0.2387, 0.6688], ["Hf", 0.6784, 0.6448, 0.5502], ["O", 0.7476, 0.0404, 0.9461], ["O", 0.487, 0.2868, 0.5547], ["Mg", 0.6052, 0.9051, 0.5515], ["O", 0.9084, 0.3687, 0.9802], ["O", 0.2434, 0.8042, 0.6104], ["O", 0.7727, 0.6755, 0.6126], ["O", 0.494, 0.0154, 0.6552], ["O", 0.0768, 0.2108, 0.5635], ["O", 0.2168, 0.6705, 0.785], ["O", 0.8361, 0.5811, 0.5401], ["O", 0.1254, 0.494, 0.4989], ["O", 0.3763, 0.9435, 0.4835], ["Mg", 0.1985, 0.1551, 0.8326], ["O", 0.4554, 0.7329, 0.7331], ["O", 0.3671, 0.375, 0.8129], ["O", 0.9074, 0.4742, 0.6075], ["Mg", 0.8643, 0.081, 0.904], ["O", 0.9748, 0.2287, 0.7249], ["O", 0.2852, 0.6552, 0.6845], ["O", 0.0448, 0.4889, 0.8949], ["Hf", 0.2517, 0.553, 0.5374], ["Mg", 0.7589, 0.5149, 0.6334], ["O", 0.8614, 0.8239, 0.9786], ["O", 0.2356, 0.3846, 0.5617], ["O", 0.185, 0.3942, 0.7386], ["Hf", 0.9524, 0.1488, 0.6101], ["O", 0.296, 0.1904, 0.5048], ["O", 0.5489, 0.8788, 0.9412], ["O", 0.4286, 0.578, 0.8077], ["O", 0.5059, 0.7411, 0.6564], ["O", 0.1949, 0.7871, 0.8801], ["O", 0.9623, 0.4853, 0.7083], ["Hf", 0.979, 0.0574, 0.7785], ["O", 0.4653, 0.422, 0.6612], ["Mg", 0.0645, 0.0725, 0.5322], ["Hf", 0.7285, 0.0565, 0.8232], ["O", 0.9799, 0.7904, 0.5615], ["O", 0.6448, 0.5349, 0.7671], ["Mg", 0.0602, 0.7634, 0.7847], ["Hf", 0.4777, 0.9512, 0.8124], ["O", 0.9118, 0.9828, 0.7265], ["O", 0.377, 0.4963, 0.7345], ["O", 0.3808, 0.4816, 0.5013], ["O", 0.5993, 0.102, 0.4864], ["O", 0.0848, 0.162, 0.9781], ["O", 0.2615, 0.5428, 0.8597], ["Mg", 0.7333, 0.7796, 0.8295], ["Mg", 0.5392, 0.6717, 0.7798], ["O", 0.2236, 0.2604, 0.8862], ["O", 0.891, 0.0901, 0.8398], ["O", 0.5676, 0.7619, 0.5786], ["Mg", 0.6087, 0.1373, 0.7489], ["Hf", 0.1958, 0.6397, 0.6311], ["O", 0.5755, 0.206, 0.6181], ["O", 0.9939, 0.698, 0.8636], ["Mg", 0.7294, 0.451, 0.8164], ["Hf", 0.946, 0.5568, 0.8328], ["O", 0.7205, 0.419, 0.9305], ["Mg", 0.1141, 0.169, 0.6891], ["Mg", 0.2766, 0.0106, 0.7548], ["Mg", 0.5977, 0.3341, 0.6954], ["O", 0.9305, 0.9183, 0.8992], ["O", 0.7149, 0.4592, 0.6871], ["O", 0.8366, 0.0911, 0.6516], ["Hf", 0.3258, 0.0495, 0.5357], ["O", 0.9371, 0.0333, 0.5655], ["Hf", 0.8863, 0.7669, 0.9181], ["Mg", 0.4485, 0.6089, 0.6898], ["Mg", 0.0675, 0.9037, 0.8645], ["O", 0.5185, 0.6322, 0.8909], ["O", 0.1013, 0.7897, 0.7237], ["O", 0.5304, 0.2914, 0.7515], ["O", 0.0523, 0.2206, 0.8032], ["Hf", 0.7965, 0.5387, 0.7331], ["O", 0.0905, 0.0889, 0.4734], ["O", 0.4386, 0.0965, 0.8889], ["O", 0.7735, 0.907, 0.794], ["Mg", 0.4146, 0.742, 0.6037], ["Mg", 0.0163, 0.425, 0.652], ["Hf", 0.5954, 0.0468, 0.916], ["Mg", 0.4406, 0.2245, 0.8008], ["O", 0.1852, 0.9594, 0.5481], ["Mg", 0.7875, 0.87, 0.7308], ["Mg", 0.4981, 0.4423, 0.7723], ["O", 0.3264, 0.8696, 0.7852], ["Hf", 0.4934, 0.8879, 0.6965], ["O", 0.6016, 0.5967, 0.4993], ["O", 0.5371, 0.1927, 0.9523], ["O", 0.7312, 0.8066, 0.5259], ["O", 0.3332, 0.1002, 0.801], ["O", 0.1553, 0.0405, 0.8734], ["O", 0.8394, 0.2651, 0.5913], ["Mg", 0.1466, 0.7951, 0.5548], ["Mg", 0.9316, 0.2496, 0.8449], ["O", 0.8521, 0.5824, 0.9238], ["Mg", 0.3025, 0.762, 0.8335], ["O", 0.4022, 0.874, 0.8628], ["Mg", 0.6599, 0.7743, 0.6372], ["Mg", 0.0861, 0.3537, 0.5342], ["Mg", 0.4115, 0.1476, 0.6368], ["O", 0.6647, 0.475, 0.5834], ["Mg", 0.5318, 0.3782, 0.6035], ["Hf", 0.6672, 0.0673, 0.6453], ["O", 0.896, 0.9167, 0.48], ["Hf", 0.9035, 0.4054, 0.9193], ["O", 0.2751, 0.0787, 0.9441], ["O", 0.932, 0.3833, 0.5079], ["O", 0.0565, 0.266, 0.643], ["O", 0.676, 0.9031, 0.6787], ["Mg", 0.5463, 0.8031, 0.8835], ["Hf", 0.3665, 0.2226, 0.9223], ["Hf", 0.2781, 0.7651, 0.7335], ["O", 0.9583, 0.6356, 0.7778], ["O", 0.6684, 0.1786, 0.6945], ["O", 0.6954, 0.1624, 0.8808], ["O", 0.0943, 0.4525, 0.811], ["Hf", 0.2631, 0.5002, 0.7875], ["O", 0.6472, 0.6345, 0.9631], ["O", 0.9603, 0.236, 0.9054], ["Mg", 0.1663, 0.4053, 0.8673], ["O", 0.5285, 0.9727, 0.7484], ["Mg", 0.8733, 0.9014, 0.5414], ["Mg", 0.2012, 0.971, 0.6139], ["O", 0.1259, 0.0586, 0.7391], ["O", 0.0413, 0.9183, 0.804], ["O", 0.2513, 0.7179, 0.5159]]}, "definitions": "The barrier for holes is the channel's valence edge less the insulator's, and that for electrons is the insulator's conduction edge less the channel's. By our own rule, the glass's valence edge passes over one filled level for every 20 anions, which in oxides usually puts it 0.2 to 0.7 eV under the highest, and with nitrogen can put it further. Its conduction edge passes over up to as many empty levels that are spread over fewer than ten atoms.", "run_times": ["r²SCAN and HSE06 on the channel's crystal in our DFT code (8 atoms): 279 s on 16 vCPUs (AMD EPYC).", "melt, quench and vibrations of the glass with PET-MAD, 6 runs (113 atoms): 3,678 to 3,972 s each on 4 vCPUs (AMD EPYC).", "r²SCAN relaxation of the glass in our DFT code, 6 runs (113 atoms): 161 to 482 s each on 16 vCPUs (AMD EPYC, Intel Xeon).", "levels of the glass in our DFT code, once with HSE06 and twice with dielectric-dependent PBE0, 6 runs (113 atoms): 420 to 601 s each on 16 vCPUs (AMD EPYC).", "melt and quench of the insulator on the channel with PET-MAD, 10 runs (256 atoms): 572 to 1,459 s each on 16 vCPUs (AMD EPYC, Intel Xeon).", "r²SCAN relaxation of the stack in our DFT code, 10 runs (256 atoms): 349 to 1,620 s each on 16 vCPUs (AMD EPYC)."]}